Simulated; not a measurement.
{"formula": "MgCr3O(PO4)3", "space_group": "P2_1/m", "property": "effective masses", "method": {"name": "r²SCAN+U without spin–orbit coupling or phonons, as the bare bands' conductivity masses, averaged over each edge's carriers at 300 K", "program": "The DFT code and BoltzTraP2 26.3.1"}, "notes": ["A carrier's mass is the harmonic mean over directions.", "The distance to the next band is the least at one k-point, among the states within 0.1 eV of the edge.", "A density-of-states mass is that of one band with both spins which would hold as many carriers.", "The moments are held in their order, which a real crystal may have lost at 300 K. Another order, even of nearly the same energy, can halve or double a heavy mass.", "Values are capped at 50 mₑ. A heavier mass is only rough, and the interpolation's noise can make it far too light.", "These masses can depend strongly on the U, and with the same U two codes differed by a quarter in one of our tests. Real carriers in such a crystal may hop as small polarons, which are left out.", "Coordinates of k are in the reciprocal axes of the conventional cell.", "The remaining notes are on the crystal's structure and ground state.", "In our tests on oxides, the gap in r²SCAN with a U missed measured ones by 0.5 eV on average, and was about as often too wide as too narrow.", "r²SCAN+U can choose the wrong magnetic order, or give one to a crystal that really has none."], "caution": "Some of these results are doubtful; see the notes after them.", "values": {"electron_mass_mₑ": 3.7, "electron_masses_by_direction_mₑ": {"along a": 1.4, "along b": 13, "normal to the ab plane": "over 50"}, "electron_density_of_states_mass_mₑ": 5.3, "effective_density_of_conduction_states_at_300_K_per_cm3": 3.1e+20, "conduction_bottom_at": "Γ", "distance_to_the_next_conduction_band_of_its_spin_eV": 0.28, "distance_to_the_conduction_bottom_of_the_other_spin_eV": 0.0, "hole_mass_mₑ": 9.2, "hole_masses_by_direction_mₑ": {"along b": 3.1, "at 20° from [101]": "over 50", "along [10−1]": "over 50"}, "hole_density_of_states_mass_mₑ": 7.4, "effective_density_of_valence_states_at_300_K_per_cm3": 5.1e+20, "valence_top_at": "zone-boundary point k = (0, 0, 0.5)", "distance_to_the_next_valence_band_of_its_spin_eV": 0.6, "distance_to_the_valence_top_of_the_other_spin_eV": 0.57}, "structure": {"cell": {"a": 7.313, "b": 6.228, "c": 10.206, "beta": 100.24}, "sites": [["Mg", "2e", 0.3683, 0.25, 0.8378], ["Cr", "2a", 0, 0, 0], ["Cr", "2e", 0.3622, 0.25, 0.2016], ["Cr", "2e", 0.7677, 0.25, 0.4417], ["P", "2e", 0.2132, 0.25, 0.4871], ["P", "2e", 0.6885, 0.25, 0.1167], ["P", "2e", 0.7284, 0.25, 0.767], ["O", "2e", 0.0135, 0.25, 0.4088], ["O", "2e", 0.1206, 0.25, 0.0981], ["O", "2e", 0.3464, 0.25, 0.3869], ["O", "2e", 0.4911, 0.25, 0.0328], ["O", "2e", 0.6428, 0.25, 0.2577], ["O", "2e", 0.7892, 0.25, 0.6345], ["O", "2e", 0.9062, 0.25, 0.8785], ["O", "4f", 0.2111, 0.5377, 0.901], ["O", "4f", 0.2552, 0.0578, 0.582], ["O", "4f", 0.3965, 0.5627, 0.2056]], "relaxed_in": "r²SCAN+U (U = 1 eV on Cr)", "starting_structure": "a guess, made by putting other elements into a known structure and scaling its cell"}, "ground_state": {"method": "r²SCAN+U", "program": "dft", "energy_above_hull_meV_per_atom": 66, "magnetic_order": "ferrimagnetic", "kind_of_order_is_decided_in_this_method": false}, "notes_on_the_results": {"notes": ["The conduction band comes within 0.02 eV of its bottom at the zone-boundary point k = (0, 0, 0.5) too.", "Electrons, whose edge lies at Γ: 1.37 mₑ along a, 12.7 along b and 1300 normal to the ab plane, with a harmonic mean of 3.70. Their band comes within 0.02 eV of that edge at the zone-boundary point k = (0, 0, 0.5), where the gap counts as direct. Their density-of-states mass, that of one band with both spins which would hold as many carriers as all their valleys do, is 5.29 mₑ. At the edge's own wavevector, the next band of its spin lies 0.77 eV higher. Among the states within 0.1 eV of the edge, that vertical distance falls to about 0.28 eV. The other spin's edge lies at about the same level.", "Holes, whose edge lies at the zone-boundary point k = (0, 0, 0.5): 3.08 mₑ along b, 10000 at 20° from [101] and 16000 along [10−1], with a harmonic mean of 9.22. Their density-of-states mass, that of one band with both spins which would hold as many carriers as all their valleys do, is 7.45 mₑ. At the edge's own wavevector, the next band of its spin lies 0.62 eV lower. Among the states within 0.1 eV of the edge, that vertical distance falls to about 0.60 eV. The other spin's edge lies about 0.57 eV lower.", "The gap of these bands, 1.83 eV, is well under HSE06's, 3.40, but HSE06 can overstate the gaps of such compounds, so either may be the nearer.", "The remaining notes are on the crystal's structure and ground state.", "The magnetic order is undecided, since the lowest states are too close to rank with confidence.", "The gap depends on the order: in r²SCAN+U and on the same k-points, another state, with opposed spins and no net moment, has a gap that is 0.42 eV wider."], "on_the_method": {"known_error": "We have no test on magnets or on bands as narrow as its electrons' and holes', whose masses depend strongly on the functional and the U, and whose real carriers often hop as small polarons."}}, "run_times": {"this_property": ["r²SCAN+U single point with band energies, 6 runs (40 atoms, 80 k-points, spin-polarised): from 45 s (bands at 1 k-point) to 8.9 min (bands at 320 k-points) on 16 vCPUs (AMD EPYC), summing to 27 min.", "BoltzTraP2, band interpolation and Boltzmann transport (40 atoms, 5 bands, 531 irreducible k-points): 5 s on 4 vCPUs (AMD EPYC).", "Together these used 7.2 vCPU-hours."]}}